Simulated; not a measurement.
{"formula": "PdSbSe", "space_group": "P2_13", "property": "electron–phonon coupling and superconductivity", "method": {"name": "Harmonic phonons and their coupling to the electrons by linear response in r²SCAN, without spin–orbit coupling, and then the isotropic Eliashberg equations, with an assumed μ* of 0.13, the conventional value (arXiv:cond-mat/9604124), which we take at the phonons' root mean square energy", "program": "dft", "known_error": "In our tests on 39 superconductors it gave 0.3 to 5.5 times the measured transition temperature, and typically 1.3 times, on 20 its λ was typically 1.5 times the value inferred from experiment, and a few metals that hardly superconduct, or don't, got transitions of up to 12 K."}, "notes": ["The mesh of phonons stands for a supercell 11 Å wide. The electrons' smearing of 0.4 eV, with which the phonons were calculated, can hide a weak charge-density wave. For the sums over the Fermi surface, the phonons and their coupling were interpolated onto a much denser mesh.", "Our own script gets the gap at 0 K, which is Δ and not 2Δ, from the isotropic transition by Mitrović's fit, the coherence length from that gap, and the penetration depth from λ and the plasma energy, as means over directions for a crystal without defects."], "caution": "Some of these results are doubtful; see the notes after them.", "values": {"electron_phonon_coupling_lambda": 0.43, "lambda_by_the_element_that_moves": {"Pd": 0.13, "Sb": 0.14, "Se": 0.15}, "three_lowest_branches_share_of_lambda_percent": 12, "most_strongly_coupled_share_of_the_zone_that_gives_half_of_lambda_percent": 47, "superconducting_temperature_K": 0.41, "superconducting_temperature_at_other_mu_star_K": {"0.10": 0.88, "0.16": 0.15}, "superconducting_temperature_anisotropic_K": 0.55, "superconducting_temperature_by_mcmillans_formula_K": 0.48, "superconducting_temperature_by_allen_and_dynes_formula_K": 0.48, "superconducting_gap_meV": 0.062, "london_penetration_depth_nm": 81, "coherence_length_nm": 850, "sommerfeld_coefficient_with_phonon_enhancement_mJ_per_K2_per_mol_of_formula_units": 5.5, "states_of_both_spins_at_fermi_level_per_eV_per_atom": 0.54, "plasma_energy_eV": 2.9, "root_mean_square_fermi_speed_1e6_m_per_s": 0.36, "coupling_weighted_logarithmic_mean_phonon_energy_meV": 14, "coupling_weighted_root_mean_square_phonon_energy_meV": 17, "lambda_times_mean_square_phonon_energy_meV2": 120, "phonon_energy_below_which_half_of_lambda_lies_meV": 15, "highest_phonon_energy_meV": 24}, "measured": ["Measured on PdSbSe (pyrite type, Pa-3): superconducting temperature 1 K.", "Measured on PdSbSe (phase not stated): superconducting temperature 1 K."], "structure": {"cell": {"a": 6.389}, "sites": [["Pd", "4a", 0.2515, 0.2515, 0.2515], ["Sb", "4a", 0.6283, 0.6283, 0.6283], ["Se", "4a", 0.8675, 0.8675, 0.8675]], "relaxed_in": "r²SCAN", "starting_structure": "a measured one from the Crystallography Open Database"}, "ground_state": {"method": "r²SCAN", "program": "dft", "energy_above_hull_meV_per_atom": 0, "magnetic_order": "none"}, "notes_on_the_results": {"notes": ["The density of states is averaged over much less than 0.1 eV, and a mean over that range differs from it.", "The anisotropic transition temperature is from equations that let the gap vary over the Fermi surface, and follow the density of states away from the Fermi level. At a quarter of that temperature, the middle 90% of the states at the Fermi level have gaps of 0.059 to 0.102 meV, a spread of 53% of their mean. With a transition under 1 K, that spread is unsure, and isn't among the values.", "With an eighth of the points on the mesh for the Fermi surface, λ comes out 1% lower, and the transition within 0.1 K. The full mesh's density of states is within 3% of the converged one. The phonons' own mesh wasn't refined. At q = (0.5, 0, 0) and q = (0.5, 0.5, 0.5) in the reciprocal axes of the cell that is given, where a distortion would double the primitive cell, the phonons are merely interpolated, so an instability there could be missed.", "The Fermi level lies on a narrow peak, where the density of states is 35% above its mean over about 0.2 eV either way. The smeared phonons don't feel that peak, and scattering would wash it out, so λ may be too high."]}, "run_times": {"this_property": ["r²SCAN single point, 2 runs (12 atoms): 9 s (32 k-points) and 26 s (432 k-points) on 4 vCPUs (AMD EPYC).", "r²SCAN relaxation (12 atoms, 128 k-points, 2 steps): 16 s on 4 vCPUs (AMD EPYC).", "r²SCAN DFPT electron–phonon coupling with its ground state, Boltzmann resistivity and Eliashberg equations (12 atoms, 108 k-points, 4-point q-mesh, 2,048-point fine k- and q-mesh): 21 min on 60 vCPUs (Intel Xeon).", "Together these used 21 vCPU-hours."]}}